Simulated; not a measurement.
{"formula": "Hf2Fe2In", "space_group": "Cmmm", "property": "magnetocrystalline anisotropy and orbital moments", "method": {"name": "r²SCAN with spin–orbit coupling, in the projected form, by second variation, summed by tetrahedra", "program": "dft", "known_error": "On 20 ferromagnetic metals in our tests, given their measured structures and orders, it had the measured easy direction for 16 and the anisotropy constant within a factor of two for 10, but another order can reverse its sign. r²SCAN has no unique form for spins that can tilt. On 60 random magnets with small cells, in the DFT code but with smearing, older PAW data and coarser k-meshes, the spin–orbit part in its multicollinear form, which we trust less, differed from the projected form's by a median of 21%, and had the other sign for 6. In the projected form, second variation came within 10% of self-consistent runs for 56 of the 58 of those that had both."}, "notes": ["The anisotropy field is 2K/M, the magnetic hardness is √(K/μ₀M²), and the bound on the energy product is for a coercivity as large as that field.", "With so heavy an element, second variation can be a third off a self-consistent result.", "The anisotropy is for 0 K, and includes the dipolar energy. We haven't tested the orbital moments against measurements.", "The remaining notes are on the crystal's structure and ground state.", "r²SCAN puts the magnetic metals Cr, Fe and Co too low in energy beside many of their compounds, so one that has been made can seem unstable, most of all where that element is among its competing phases.", "r²SCAN can give a metal moments that are too large, or that the real one lacks, and can choose the wrong order."], "caution": "The crystal's structure or ground state is in some doubt; see the notes after the results.", "structure": {"cell": {"a": 3.717, "b": 13.872, "c": 3.432}, "sites": [["Hf", "4i", 0, 0.1364, 0], ["Fe", "4j", 0, 0.2998, 0.5], ["In", "2c", 0.5, 0, 0.5]], "relaxed_in": "r²SCAN", "starting_structure": "a calculated one from the Alexandria database"}, "values": {"anisotropy_constant_MJ_per_m3": 2.21, "anisotropy_energy_meV_per_magnetic_atom": 0.61, "easy_axis": "c", "hard_axis": "b", "direction_is_clear_of_the_k_point_error": true, "anisotropy_field_T": 13, "magnetic_hardness_parameter": 3.84, "bound_on_the_energy_product_kJ_per_m3": 37, "spin_magnetisation_T": 0.43, "orbital_moments_μB": {"spins along c": {"Hf": -0.026, "Fe": 0.056, "In": -0.003}, "spins along a": {"Hf": -0.024, "Fe": 0.059, "In": -0.002}}}, "ground_state": {"method": "r²SCAN", "program": "dft", "energy_above_hull_meV_per_atom": 132, "magnetic_order": "ferromagnetic", "kind_of_order_is_decided_in_this_method": false}, "notes_on_the_results": {"notes": ["Spin–orbit coupling is added to the collinear state by second variation. In r²SCAN the spin moments within atomic spheres are Hf −0.23, Fe 2.14 μB.", "The easiest direction is c. Spins along a cost 0.61 meV per magnetic atom more, and along b, the hardest, 1.24. The barrier between the first two is K = 2.21 MJ/m³, to within about 0.21 from the k-points and how they are summed.", "In meV per magnetic atom, the energy along a less that along c is made of +0.52 from spin–orbit coupling in second variation with smearing, +0.11 from removing the smearing and −0.03 from the dipolar fields between the atoms (without a sample's shape). Half the change in each element's spin–orbit energy is Hf +0.00, Fe +0.53, In −0.04. That splits what two elements cause together equally between them, and would add up to the first part if second order were exact.", "Orbital moments are means over a site's atoms, projected on orthogonalised (Löwdin) atomic orbitals, in second variation, and positive where parallel to the atom's spin.", "The dipolar part is summed over the spin density of the run without spin–orbit coupling. It leaves out each atom's field on itself, taking an atom to be all the points that lie nearest to it.", "In its projected form, r²SCAN sees the spin density only along the direction that is being tested, so a tilt of the spins away from that direction has no exchange field.", "The finest k-mesh has 14,580 points. The directions' energies are summed on it by tetrahedra, which have no smearing but converge more slowly with the k-mesh. The density, the spin and orbital moments and the elements' shares have a Gaussian smearing of 0.1 eV. The PAW data and the cutoff, of 561 eV, are the defaults of the DFT code.", "The remaining notes are on the crystal's structure and ground state.", "Another structure of this formula, one built by analogy with a form of Hf₂Ni₂In, in space group P4/mbm, lies 14 meV per atom below the crystal.", "The magnetic order is undecided, since the lowest states are too close to rank with confidence."]}, "run_times": {"this_property": ["r²SCAN single point (5 atoms, 540 k-points, spin-polarised): 64 s on 4 vCPUs (Intel Xeon).", "NumPy and SciPy, dipolar sum over the spin density: 5 s on 4 vCPUs (Intel Xeon).", "r²SCAN single point with force-theorem magnetic anisotropy, continued from the converged state, 2 runs (5 atoms, 540 k-points, spin-polarised): 8.0 min (4,320-point k-mesh for the non-self-consistent bands) and 21 min (14,580-point k-mesh for the non-self-consistent bands) on 4 vCPUs (Intel Xeon).", "Together these used 2.0 vCPU-hours."]}}